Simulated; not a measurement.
{"formula": "YAl2", "space_group": "Fd-3m", "property": "the thermal expansion, the Grüneisen parameter, and the volume and bulk modulus when warm", "method": {"name": "quasi-harmonic phonons, starting from the crystal as relaxed in r²SCAN", "program": "The DFT code; the learned potential PET-OMAD; the learned potential PET-MAD; the learned potential PET-OMat", "settings": {"functional": "r2SCAN", "axes": false}, "run_in": "r²SCAN", "by_quantity": ["bulk modulus: r²SCAN, Reuss's bound at 300 K", "Grüneisen parameter, linear thermal expansion: r²SCAN, quasi-harmonic to first order, at 300 K", "heat capacity: r²SCAN, quasi-harmonic to first order, at constant pressure, with the electrons' part, if any, at 300 K", "mean linear thermal expansion: r²SCAN, quasi-harmonic to first order"], "in_general": "Phonons at a few wavevectors are calculated with the crystal pulled and pushed, after relaxing it in the chosen functional. Grüneisen's relation gives the expansion, at the volume of 0 K. Further anharmonicity and magnetic disorder are left out. For 50 simple crystals at 300 K, PBEsol and r²SCAN were typically 5–10% off measurement, and one time in ten a quarter off (Adachi, 2009; Corruccini and Gniewek, 1961; others). The DFT code gives the forces and stresses. Our own scripts take the compliance and the phonons by finite differences, and sum over the modes. Learned potentials, on structures that they relaxed, usually guide the choice of wavevectors and swelling.", "caveats": ["Learned potentials only chose its wavevectors and screened its stability.", "This first-order formula was chosen here over the full quasi-harmonic one because it matched measured expansions better, and this crystal may have been among those compared."]}, "values": {"mean_linear_thermal_expansion_at_300_K_by_r²SCAN_in_10⁻⁶/K": 10.7, "mean_linear_thermal_expansion_from_300_to_1000_K_by_r²SCAN_in_10⁻⁶/K": 11.4, "mean_Grüneisen_parameter_at_300_K_by_r²SCAN": 1.41, "thermal_pressure_coefficient_at_300_K_by_r²SCAN_in_MPa/K": 2.67, "Reuss_bulk_modulus_at_300_K_by_r²SCAN_in_GPa": "81.8 (and 85.0 at 0 K without vibrations)", "heat_capacity_at_constant_pressure_at_300_K_by_r²SCAN_in_J/(K·mol_of_atoms)": 23.4, "volume_at_300_K_with_vibrations_by_r²SCAN_in_Å³_per_atom": "20.43 (and 20.19 without them)", "mean_linear_thermal_expansion_at_300_K_in_the_full_quasi-harmonic_approximation_by_r²SCAN_in_10⁻⁶/K": 11.1, "share_of_the_positive_part_of_the_expansion_at_300_K_that_modes_with_a_negative_Grüneisen_parameter_cancel_by_r²SCAN_in_%": 0}, "structure": {"origin_choice": 2, "cell": {"a": 7.855}, "sites": [["Y", "8a", 0.125, 0.125, 0.125], ["Al", "16d", 0.5, 0.5, 0.5]], "relaxed_in": "r²SCAN", "starting_structure": "a calculated one from the Materials Project"}, "notes_on_the_results": {"notes": ["Thermal expansion, quasi-harmonic to first order, in the DFT code with r²SCAN. The phonons are frozen waves at 2 special wavevectors, in supercells of up to 12 atoms, with the crystal pulled and pushed by up to 0.8%. The wavevectors were chosen by the learned potentials PET-OMAD and PET-MAD, which give 12.8 and 12.7 × 10⁻⁶/K for the mean coefficient, on structures that the potentials relaxed and DFT didn't. In our tests such a set typically missed a denser one's mean coefficient by 1%, and one time in ten by 4%.", "At 300 K the mean linear coefficient is 10.7 × 10⁻⁶/K. The mean coefficient is 5.7 at 100 K, 9.5 at 200 K, 11.1 at 400 K, 11.3 at 500 K, 11.5 at 700 K, 11.6 at 1000 K and 11.7 at 1300 K, and averages 11.4 from 300 to 1000 K. The modes and the stiffness are kept as at 0 K, so a real crystal's coefficient usually rises further when hot.", "At 300 K the coefficient is the mean Grüneisen parameter, 1.41, times the heat capacity, 1.89 J/(K cm³), over three times the bulk modulus, 83.5 GPa by Reuss's bound, all at the volume that zero-point motion gives at 0 K. The first two multiply to the thermal pressure coefficient, by which the pressure rises at fixed volume: 2.67 MPa/K. The full quasi-harmonic approximation, which lets the crystal soften as it swells and here, as a simplification, takes each frequency as a straight line in the strain, gives 11.1 × 10⁻⁶/K, which is no surer.", "The lowest third of the modes, at 135 cm⁻¹ on average and with 88% of their kinetic energy on Y, have a Grüneisen parameter of 1.21, and add 3.2 × 10⁻⁶/K to the mean coefficient. For the middle third (213 cm⁻¹, 92% on Al) those are 1.49 and 3.7, and for the highest (284 cm⁻¹, 96% on Al) 1.63 and 3.8. In our test, a finer set of wavevectors typically moved such a parameter by under 0.1, but by up to 0.4, and a frequency by up to 6%. No mode at these wavevectors has a negative Grüneisen parameter.", "Zero-point motion changes the static crystal's volume by +0.55%, and warming to 300 K by a further +0.61%, which makes 20.43 Å³ per atom. That takes the bulk modulus from the static crystal's 85.0 GPa to 81.8. The heat capacity at 300 K is 23.1 J/(K·mol of atoms) at constant volume, and 23.4 at constant pressure. Of each, 0.4 is the electrons'.", "The calculated modes' frequencies follow, in cm⁻¹ at the volume of 0 K, with each one's Grüneisen parameter under an even pressure in brackets. At L, which stands for 50.0% of the zone: 2 × 113 (1.47), 2 × 139 (0.96), 144 (1.17), 154 (1.21), 2 × 183 (1.50), 197 (1.30), 235 (1.71), 2 × 235 (1.54), 2 × 236 (1.57), 2 × 284 (1.68), 297 (1.55), 365 (1.76). At X, which stands for 50.0% of the zone: 2 × 117 (1.67), 2 × 145 (1.12), 2 × 147 (0.82), 2 × 178 (1.41), 2 × 231 (1.40), 2 × 240 (1.76), 2 × 244 (1.57), 2 × 266 (1.49), 2 × 340 (1.65).", "In DFT the crystal is stable at the wavevectors that were calculated, near the volume that zero-point motion gives it, and hasn't been tested elsewhere. The electrons are smeared by 0.25 eV, which can hide an instability that comes from states near the Fermi level. The crystal is stable throughout the zone in the learned potentials PET-OMAD, PET-MAD and PET-OMat, on structures that the potentials relaxed and DFT didn't. Left out are defects, melting and other changes of phase, and any anharmonicity beyond the modes' shift with strain."], "on_the_method": {"caveats": ["The wavevectors were chosen by the learned potentials PET-OMAD and PET-MAD, which give 12.8 and 12.7 × 10⁻⁶/K for the mean coefficient, on structures that the potentials relaxed and DFT didn't. In our tests such a set typically missed a denser one's mean coefficient by 1%, and one time in ten by 4%.", "For the middle third (213 cm⁻¹, 92% on Al) those are 1.49 and 3.7, and for the highest (284 cm⁻¹, 96% on Al) 1.63 and 3.8. In our test, a finer set of wavevectors typically moved such a parameter by under 0.1, but by up to 0.4, and a frequency by up to 6%."]}}, "run_times": {"this_calculation": ["The learned potential PET-OMAD, relaxation, and quasi-harmonic phonons in supercells (6-atom unit cell): 35 s on 4 vCPUs (AMD EPYC).", "The learned potential PET-MAD, relaxation, and quasi-harmonic phonons in supercells (6-atom unit cell): 46 s on 4 vCPUs (AMD EPYC).", "The learned potential PET-OMat, relaxation, and quasi-harmonic phonons in supercells (6-atom unit cell): 36 s on 4 vCPUs (AMD EPYC).", "r²SCAN single point, 11 runs: from 11 s (6 atoms, 9×9×9 k-mesh) to 63 s (12 atoms, 108 k-points) on 4 vCPUs (Intel Xeon), summing to 5.8 min.", "r²SCAN single point, 5 runs (12 atoms, 108 k-points): 9 to 37 s each on 16 vCPUs, summing to 1.7 min.", "Together these used 59 vCPU-minutes."]}}